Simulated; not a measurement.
{"material": "amorphous SiO₂/largely crystalline HfO₂ with an oxide layer of 50% Ca and 50% Mg, at 10.9×10¹⁴ cations/cm²", "family": "thinner and thicker dipole layers between amorphous silica and largely crystalline hafnia", "design": {"dopant": "Ca", "codopant": "Mg", "share": 50, "cations": 12}, "added_cations_1e14_per_cm2": {"Ca": 5.44, "Mg": 5.44}, "method": "Learned potentials made this structure. NEP89 quenched the two films, and PET-MAD relaxed them, and then, with every mass set to 25 u, melted the middle of the stack at 5000 K, held it at 3200 K for 4.5 ps, cooled it to 1400 K in 9 ps and then to 100 K, and relaxed it. r²SCAN at 500 eV (PAW, Γ point, dipole correction) then relaxed it for up to 12 steps, towards 0.12 eV/Å. Atoms tagged 0 stayed where the potentials put them, and those tagged 2 moved as one body. The undoped stacks' and crystalline oxides' values were calculated beforehand in the DFT code, with the same PAW files. A threshold shift is the vacuum step of a blank, which is the same stack with a layer of HfO₂, less this stack's. The blank's layer has as many cations as this one. What HSE06 adds to the blank is taken from a blank with eight. No cell was tested for whether bonds still join the silica to the hafnia.", "check_against_measurements": "At this dose the method failed its check. With La, Al and Y, mean shifts from the blank were 0.37 V off, where predicting no shift gives 0.29, though the three came out in the measured order. From the stack with no layer, which wasn't the check's zero, they were 0.20 V off. The measured values were interpolated or scaled from other doses, and the other elements and quantities are unchecked at this one. No measured shift was compared for Ca. Measured with Mg alone, in other stacks: −0.2 V (Ritzenthaler et al., ICICDT 2015) and −0.5 V (Sato et al., VLSI Symposium 2008), both at unknown doses.", "limits": "There is no silicon channel, gate metal or fixed charge, and the layer was put at the interface by hand. The potentials have no explicit long-range electrostatics. PET-MAD's energies favour large dipoles more than r²SCAN's do, so it probably exaggerates differences between layers. The slab's free faces can set its gap. The melt's height is fixed by an assumed volume for each oxide, which the added thickness mostly repeats.", "note": "This is one small glass. Its step scatters from glass to glass by 0.6 to 1.2 V, depending on the layer, so only the mean of many is a prediction. A state's shares are as the DFT code divides it among the atoms, and another division would give other shares.", "zero_of_the_shifts": "The blank only adds HfO₂ to HfO₂, which should shift nothing, yet its vacuum step lies 0.41 ± 0.05 V from that of the stack with no layer, for an unknown cause. So the zero of these shifts is unsure by about that much, and those from the blank were mostly more negative than the measured ones.", "threshold_shift_of_all_cells_V": {"mean": -1.0, "standard_error": 0.08, "cells": 127, "mean_from_the_stack_with_no_layer": -0.579}, "r2SCAN": {"vacuum_step_hafnia_less_silica_eV": -0.759, "slab_gap_eV": 3.624, "highest_filled_state_shares": {"O": 0.95, "Si": 0.0, "Hf": 0.03, "Mg": 0.01, "Ca": 0.01}, "lowest_empty_state_shares": {"O": 0.4, "Si": 0.0, "Hf": 0.6, "Mg": 0.0, "Ca": 0.0}, "threshold_shift_V": -1.096, "largest_force_left_eV_per_angstrom": 0.185, "dopants": {"Ca": {"effective_coordination_number": 4.74, "oxygen_bond_angstrom": 2.356, "share_of_its_oxygens_on_Si": 0.42, "share_of_its_oxygens_on_Hf": 0.62}, "Mg": {"effective_coordination_number": 4.19, "oxygen_bond_angstrom": 2.002, "share_of_its_oxygens_on_Si": 0.54, "share_of_its_oxygens_on_Hf": 0.62}}, "Si_O_Si_bridges": 41, "oxygens_on_one_Si": 14, "O_O_bonds": 0}, "structure_from_the_learned_potentials": {"cell_angstrom": [10.5, 10.5, 29.0], "elements": "O O Si O O Si O Si Si O O O Si O O O O O O O O O O Si O O O O O Si Si O Si Si O O O O Si O O O O Si Si O Si Si Si O O Si Si O Si O O O Si O O O Si O Si O O Si O O O Si O O Hf O O O Hf O Hf O O O O O O Hf O O Hf O O O O O Hf O Hf O Hf O Hf O Hf Hf O Hf Hf Hf O Hf O O Hf O O Hf O Hf O Hf O O O O O O O O Hf Hf O Hf O O O O Hf O Hf O O O Mg O O O Mg Ca O O O O Ca O O Ca Ca Mg Ca Mg Mg Mg Ca O O O", "tags": "101110010000011110111100011001100101111000100010100000101101001000011010121221211211122112111121122211222212222121212122112212211112111222211212111111111111111111111111", "positions_angstrom": [[8.562, 6.697, 13.074], [4.267, 9.809, 8.672], [2.694, 2.799, 10.222], [5.179, 5.761, 14.448], [1.859, 2.919, 11.65], [1.011, 0.326, 6.625], [6.202, 9.382, 6.752], [6.825, 8.911, 10.217], [4.406, 6.244, 7.093], [1.91, 1.123, 5.523], [3.037, 5.492, 7.484], [6.726, 3.792, 5.064], [10.164, 8.204, 6.512], [1.219, 6.744, 9.775], [0.659, 3.653, 13.903], [10.445, 1.204, 13.278], [9.682, 3.218, 11.835], [7.624, 4.59, 7.482], [2.83, 9.496, 10.622], [4.121, 3.462, 15.382], [4.228, 2.947, 10.313], [2.215, 1.248, 9.865], [8.337, 10.475, 7.742], [10.288, 6.881, 9.054], [7.386, 8.302, 8.791], [1.886, 3.838, 9.226], [7.852, 8.482, 11.424], [5.408, 3.419, 7.346], [9.9, 5.67, 8.048], [1.691, 4.168, 12.727], [9.836, 2.691, 13.343], [10.489, 1.35, 7.33], [3.357, 1.663, 6.05], [1.404, 6.923, 11.398], [8.288, 2.269, 6.41], [1.057, 5.479, 12.042], [2.963, 7.239, 11.651], [3.122, 4.53, 13.303], [9.076, 7.413, 11.752], [9.252, 4.658, 5.56], [2.946, 2.609, 7.331], [0.332, 9.541, 5.899], [9.522, 0.357, 10.64], [2.288, 4.052, 7.659], [7.985, 3.82, 6.092], [8.599, 2.178, 9.046], [8.122, 1.056, 10.453], [4.647, 9.438, 7.131], [2.807, 10.339, 9.225], [0.233, 6.815, 5.877], [1.908, 10.267, 7.849], [6.268, 4.406, 8.335], [8.918, 1.454, 7.649], [4.84, 5.424, 5.728], [4.6, 4.332, 14.012], [10.433, 8.205, 8.126], [5.577, 3.391, 13.157], [6.69, 4.09, 9.832], [7.622, 9.087, 7.405], [9.168, 6.603, 10.252], [4.16, 0.255, 6.278], [5.475, 5.844, 8.302], [4.745, 1.941, 15.604], [4.175, 7.852, 6.884], [10.364, 5.351, 6.515], [8.543, 8.26, 6.353], [1.026, 4.237, 6.658], [3.891, 8.582, 11.519], [4.33, 9.047, 12.99], [4.233, 2.712, 5.134], [6.912, 0.009, 10.003], [5.255, 3.833, 5.749], [7.347, 4.686, 16.409], [6.818, 0.81, 23.876], [7.39, 2.756, 19.897], [6.821, 4.309, 23.886], [1.567, 0.808, 23.876], [5.614, 0.884, 20.236], [2.862, 9.55, 23.507], [2.95, 0.718, 19.35], [6.674, 5.997, 19.607], [9.588, 2.557, 22.117], [6.36, 2.609, 18.191], [3.166, 8.094, 19.38], [9.467, 8.28, 16.307], [9.26, 7.809, 23.928], [6.866, 6.056, 21.924], [8.024, 2.883, 16.474], [6.363, 1.989, 15.615], [6.863, 9.559, 21.919], [10.081, 7.868, 18.24], [0.434, 0.763, 20.322], [3.188, 3.491, 19.262], [6.127, 9.536, 17.885], [6.867, 2.566, 21.922], [0.415, 7.984, 20.223], [9.72, 4.742, 18.519], [1.615, 6.054, 21.924], [2.865, 2.553, 23.51], [6.819, 7.81, 23.877], [6.906, 9.734, 19.734], [5.714, 4.23, 20.277], [8.114, 9.556, 23.502], [4.335, 9.552, 22.117], [0.201, 0.807, 22.402], [8.115, 2.555, 23.506], [8.933, 2.705, 18.445], [8.115, 6.056, 23.509], [2.864, 6.051, 23.512], [0.2, 7.806, 22.403], [4.008, 7.803, 23.934], [4.55, 2.08, 18.914], [4.013, 4.302, 23.936], [9.887, 4.121, 16.58], [5.449, 7.804, 22.406], [8.53, 6.507, 18.529], [4.337, 6.054, 22.123], [9.678, 0.696, 18.52], [1.567, 7.803, 23.879], [0.204, 4.307, 22.407], [0.502, 4.159, 20.08], [1.875, 9.429, 19.897], [9.26, 0.804, 23.927], [9.586, 9.558, 22.111], [6.109, 7.868, 20.259], [4.008, 0.798, 23.93], [1.617, 2.563, 21.923], [3.455, 9.12, 16.531], [0.658, 6.158, 18.123], [4.036, 1.548, 17.048], [3.09, 9.768, 14.695], [5.454, 4.306, 22.41], [5.391, 6.36, 18.106], [1.57, 2.438, 19.771], [7.414, 9.992, 14.519], [4.34, 2.556, 22.123], [1.613, 9.554, 21.92], [9.263, 4.304, 23.93], [5.449, 0.804, 22.404], [8.626, 9.292, 18.688], [7.622, 9.318, 16.37], [1.57, 4.306, 23.884], [8.2, 0.855, 19.981], [9.588, 6.056, 22.12], [5.847, 3.086, 11.289], [7.348, 1.822, 11.655], [0.777, 9.669, 18.161], [1.565, 8.913, 13.975], [0.497, 1.247, 11.419], [2.351, 5.939, 19.7], [5.353, 8.375, 10.725], [8.607, 2.718, 14.403], [8.812, 0.682, 16.698], [8.218, 4.562, 19.965], [10.401, 10.028, 14.767], [0.145, 7.905, 11.822], [0.892, 1.911, 17.975], [8.917, 4.228, 10.076], [8.847, 6.128, 15.351], [2.393, 0.236, 17.311], [6.428, 7.968, 13.589], [4.55, 8.23, 17.944], [6.969, 1.454, 13.756], [5.899, 5.938, 16.258], [1.416, 2.868, 15.969], [1.777, 0.662, 15.53], [6.914, 7.558, 15.743], [4.378, 0.916, 14.438]]}, "structure_after_r2SCAN": {"cell_angstrom": [10.5, 10.5, 29.0], "elements": "O O Si O O Si O Si Si O O O Si O O O O O O O O O O Si O O O O O Si Si O Si Si O O O O Si O O O O Si Si O Si Si Si O O Si Si O Si O O O Si O O O Si O Si O O Si O O O Si O O Hf O O O Hf O Hf O O O O O O Hf O O Hf O O O O O Hf O Hf O Hf O Hf O Hf Hf O Hf Hf Hf O Hf O O Hf O O Hf O Hf O Hf O O O O O O O O Hf Hf O Hf O O O O Hf O Hf O O O Mg O O O Mg Ca O O O O Ca O O Ca Ca Mg Ca Mg Mg Mg Ca O O O", "tags": "101110010000011110111100011001100101111000100010100000101101001000011010121221211211122112111121122211222212222121212122112212211112111222211212111111111111111111111111", "positions_angstrom": [[8.728, 6.732, 13.03], [4.267, 9.809, 8.672], [2.872, 2.808, 10.165], [5.416, 6.079, 14.508], [2.463, 3.231, 11.674], [1.011, 0.326, 6.625], [6.202, 9.382, 6.752], [6.828, 8.914, 10.196], [4.406, 6.244, 7.093], [1.91, 1.123, 5.523], [3.037, 5.492, 7.484], [6.726, 3.792, 5.064], [10.164, 8.204, 6.512], [1.242, 6.782, 9.745], [0.952, 3.635, 13.721], [10.924, 1.102, 13.029], [10.127, 2.982, 11.551], [7.624, 4.59, 7.482], [2.894, 9.577, 10.645], [4.553, 3.614, 15.148], [4.406, 2.631, 9.983], [2.174, 1.29, 9.879], [8.337, 10.475, 7.742], [10.288, 6.881, 9.054], [7.386, 8.302, 8.791], [1.987, 3.85, 9.24], [7.852, 8.483, 11.415], [5.408, 3.419, 7.346], [9.9, 5.67, 8.048], [1.974, 4.384, 12.692], [10.305, 2.58, 13.112], [10.489, 1.35, 7.33], [3.357, 1.663, 6.05], [1.473, 7.022, 11.351], [8.288, 2.269, 6.41], [1.136, 5.594, 12.036], [3.044, 7.297, 11.585], [3.143, 4.982, 13.602], [9.149, 7.495, 11.712], [9.252, 4.658, 5.56], [2.946, 2.609, 7.331], [0.332, 9.541, 5.899], [9.454, 0.212, 10.529], [2.288, 4.052, 7.659], [7.985, 3.82, 6.092], [8.599, 2.178, 9.046], [8.123, 1.044, 10.386], [4.647, 9.438, 7.131], [2.828, 10.379, 9.225], [0.233, 6.815, 5.877], [1.908, 10.267, 7.849], [6.268, 4.406, 8.335], [8.918, 1.454, 7.649], [4.84, 5.424, 5.728], [4.761, 4.744, 13.906], [10.433, 8.205, 8.126], [5.528, 4.073, 12.715], [6.719, 4.102, 9.818], [7.622, 9.087, 7.405], [9.2, 6.625, 10.263], [4.16, 0.255, 6.278], [5.475, 5.844, 8.302], [5.3, 2.144, 15.277], [4.175, 7.852, 6.884], [10.364, 5.351, 6.515], [8.543, 8.26, 6.353], [1.026, 4.237, 6.658], [4.008, 8.603, 11.43], [4.685, 9.105, 12.796], [4.233, 2.712, 5.134], [6.855, 0.027, 10.035], [5.255, 3.833, 5.749], [7.918, 4.805, 16.145], [7.622, 1.009, 23.591], [8.121, 2.921, 19.613], [7.625, 4.509, 23.601], [2.371, 1.007, 23.592], [6.383, 1.104, 19.961], [3.666, 9.75, 23.223], [3.688, 0.888, 19.064], [7.426, 6.176, 19.367], [10.392, 2.757, 21.832], [7.096, 2.714, 17.879], [3.88, 8.297, 19.103], [10.083, 8.407, 16.067], [10.063, 8.009, 23.644], [7.67, 6.256, 21.64], [8.614, 3.008, 16.211], [6.9, 2.264, 15.299], [7.667, 9.759, 21.634], [10.789, 8.03, 17.973], [1.19, 0.956, 20.027], [3.953, 3.646, 18.933], [6.781, 9.75, 17.684], [7.671, 2.766, 21.638], [1.144, 8.182, 19.934], [10.442, 4.9, 18.246], [2.419, 6.253, 21.64], [3.669, 2.753, 23.226], [7.623, 8.01, 23.593], [7.645, 9.922, 19.491], [6.484, 4.396, 19.991], [8.918, 9.756, 23.218], [5.139, 9.752, 21.832], [1.005, 1.007, 22.118], [8.919, 2.755, 23.222], [9.648, 2.871, 18.161], [8.919, 6.256, 23.225], [3.667, 6.251, 23.227], [1.004, 8.006, 22.119], [4.812, 8.003, 23.65], [5.281, 2.21, 18.593], [4.817, 4.502, 23.652], [10.487, 4.32, 16.295], [6.253, 8.004, 22.122], [9.241, 6.663, 18.234], [5.141, 6.254, 21.839], [10.391, 0.886, 18.243], [2.37, 8.003, 23.595], [1.008, 4.506, 22.122], [1.273, 4.345, 19.788], [2.586, 9.626, 19.602], [10.063, 1.004, 23.643], [10.39, 9.757, 21.826], [6.885, 8.056, 20.003], [4.811, 0.998, 23.645], [2.421, 2.763, 21.638], [4.145, 9.351, 16.264], [1.369, 6.329, 17.837], [4.707, 1.693, 16.744], [3.638, 9.96, 14.462], [6.258, 4.506, 22.126], [6.013, 6.502, 17.979], [2.328, 2.631, 19.489], [7.864, 10.008, 14.376], [5.143, 2.756, 21.838], [2.417, 9.754, 21.636], [10.066, 4.504, 23.646], [6.252, 1.004, 22.12], [9.324, 9.447, 18.433], [8.233, 9.41, 16.21], [2.374, 4.506, 23.6], [8.955, 1.034, 19.716], [10.391, 6.256, 21.836], [5.836, 3.051, 11.193], [7.484, 1.917, 11.597], [1.47, 9.858, 17.851], [2.127, 9.006, 13.864], [0.512, 1.076, 11.114], [3.13, 6.129, 19.381], [5.361, 8.296, 10.526], [9.07, 2.641, 14.14], [9.456, 0.813, 16.449], [8.973, 4.722, 19.695], [11.006, 10.132, 14.672], [0.216, 8.026, 11.765], [1.617, 2.123, 17.693], [8.897, 4.202, 10.211], [9.395, 6.273, 15.218], [3.05, 0.492, 17.041], [6.686, 7.97, 13.619], [5.239, 8.423, 17.667], [7.446, 1.301, 13.63], [6.446, 6.017, 16.157], [2.046, 3.146, 15.692], [2.406, 0.908, 15.244], [7.454, 7.655, 15.707], [5.044, 1.104, 14.076]]}, "run_times": ["melt and quench of 2 cells with the learned potential PET-MAD, 64 runs (168 atoms): 3,122 to 6,261 s each on 4 vCPUs (AMD EPYC, Intel Xeon).", "r²SCAN relaxation, 127 runs (168 atoms): 114 to 1,164 s each on 16 vCPUs (AMD EPYC, Intel Xeon).", "HSE06 single point, 4 runs (168 atoms): 612 to 856 s each on 16 vCPUs (AMD EPYC, Intel Xeon)."]}